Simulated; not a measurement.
{"formula": "C5H3CuN5O2", "space_group": "C2/c", "property": "refractive index and optical absorption", "method": {"name": "r²SCAN+rVV10 by independent particles, moved to HSE06's gap, without excitons, local fields, phonons or spin–orbit coupling", "program": "dft", "known_error": "We have no test on magnets, and in our tests on 54 other crystals with direct gaps over 1.2 eV, it missed the refractive index measured below the gap by 3% on average."}, "notes": ["The onsets share the error of HSE06's gap. In our tests on nine magnetic oxides of copper, HSE06's gap was always wider than the measured one, by 1.4 eV on average.", "The remaining notes are on the crystal's structure and ground state.", "r²SCAN makes azides too stable beside N₂. So an azide can seem stable though the real one would release energy by giving off N₂.", "Without a U, the gap in r²SCAN+rVV10 of a compound with moments on an open d shell can be several times too narrow.", "r²SCAN+rVV10 can choose the wrong magnetic order, or give one to a crystal that really has none."], "caution": "Some of these results are doubtful; see the notes after them.", "structure": {"cell": {"a": 9.862, "b": 11.284, "c": 12.748, "beta": 99.28}, "sites": [["Cu", "4e", 0, 0.1054, 0.25], ["Cu", "4e", 0, 0.8224, 0.25], ["C", "8f", 0.0441, 0.2877, 0.0858], ["C", "8f", 0.1237, 0.3661, 0.0384], ["C", "8f", 0.2113, 0.3156, 0.683], ["C", "8f", 0.2293, 0.2453, 0.2135], ["C", "8f", 0.2609, 0.3773, 0.0825], ["O", "8f", 0.0863, 0.2953, 0.6503], ["O", "8f", 0.2083, 0.1232, 0.3601], ["N", "8f", 0.0599, 0.0232, 0.6579], ["N", "8f", 0.0978, 0.2283, 0.1738], ["N", "8f", 0.1796, 0.0283, 0.6495], ["N", "8f", 0.1869, 0.1844, 0.8306], ["N", "8f", 0.2059, 0.4631, 0.3579], ["H", "8f", 0.0628, 0.2712, 0.4459], ["H", "8f", 0.0809, 0.4141, 0.9675], ["H", "8f", 0.1687, 0.0647, 0.9498]], "relaxed_in": "r²SCAN+rVV10", "starting_structure": "a measured one from the Crystallography Open Database"}, "values": {"refractive_index_at_long_wavelengths": 1.83, "electronic_permittivity": 3.36, "refractive_index_at_589_nm": 1.89, "refractive_index_at_589_nm_by_polarisation": {"nearly perpendicular to the ab plane": 1.72, "along b": 1.74, "at 5° from a": 2.19}, "birefringence_at_long_wavelengths": 0.402, "birefringence_at_589_nm": 0.467, "abbe_number": 15, "onset_of_direct_absorption_at_1_per_μm_eV": 2.96, "onset_above_band_gap_eV": 0.0, "onset_of_direct_absorption_at_10_per_μm_eV": 3.43, "direct_absorption_at_589_nm_per_μm": 0, "efficiency_of_an_ideal_solar_cell_0.5_μm_thick_by_direct_absorption_percent": 3.6}, "ground_state": {"method": "r²SCAN+rVV10", "program": "dft", "energy_above_hull_meV_per_atom": 315, "magnetic_order": "antiferromagnetic"}, "notes_on_the_results": {"notes": ["Every transition is moved up by 2.12 eV, which makes the least direct gap 2.96 eV, as in HSE06. That is also its band gap.", "The transition across r²SCAN+rVV10's least direct gap is forbidden or nearly so: its Kane energy 2|p|²/m is under 0.01 eV. No transition at that point up to 3.0 eV higher has a mean Kane energy of 1 eV.", "Some polarisation reaches 1 per μm at 2.96 eV, and at 3.58 eV all of them do, a spread of 0.61 eV. The first polarisation lies nearly perpendicular to the bc plane and the last perpendicular to the ab plane, 71° apart. In between, the strongest absorption falls back to 0.00 per μm, at 3.32 eV.", "Up to 10 eV, the mean ε₂, smoothed by 0.1 eV, has peaks of 1.8 at 3.7 eV, 1.8 at 4.7 eV, 5.7 at 7.2 eV and 3.9 at 8.7 eV.", "Sunlight (AM1.5G) offers 2.1 mA/cm² above the band gap of 2.96 eV, of which a film 500 nm thick on a mirror, with no reflection at its front, absorbs 1.5. With only the radiative loss of a perfect absorber with that gap, a film's efficiency would be 3.6%. That is as uncertain as the absorption near the edge.", "The shift exceeds the gap that it corrects, so the strength of the absorption near the edge is uncertain. Where that absorption is strong, the index is uncertain too, even at long wavelengths. In a magnet one shift for all transitions is crude, and those within an ion's own shell, which colour many such crystals, are missing. Local fields would lower the index and the absorption most for light polarised perpendicular to its layers. In our tests on four layered semiconductors, that index less the one within the layers was 0.2 to 0.6 too high, so a large birefringence may be half the real one, and a small one many times too small or of the wrong sign.", "The remaining notes are on the crystal's structure and ground state.", "Its volume ends 6% smaller than in the measured structure from which it began. The calculation leaves out thermal and zero-point expansion."]}, "run_times": {"this_property": ["HSE06 single point with band energies (128 atoms, 4 k-points, bands at 2 k-points, spin-polarised): 1.9 min on 32 vCPUs (AMD EPYC).", "r²SCAN+rVV10 single point with independent-particle optics (128 atoms, 36 k-points, 641 bands, k·p interpolation between the k-points, spin-polarised): 8.0 min on 16 vCPUs (AMD EPYC).", "r²SCAN+rVV10 single point with independent-particle optics (128 atoms, 36 k-points, 1 k-point for the optics, 154 empty bands, spin-polarised): 8.1 min on 16 vCPUs (AMD EPYC).", "Together these used 5.3 vCPU-hours."]}}